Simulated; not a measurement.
{"formula": "W5Si3", "space_group": "I4/mcm", "property": "dilute substitutional solute", "of": {"solute": "Rh"}, "method": {"name": "r²SCAN supercell, relaxed in a fixed cell and corrected for its strain", "program": "dft", "known_error": "In pure non-magnetic metals, plain r²SCAN missed 22 measured heats of solution by 0.13 eV on average and up to 0.5, 32 changes of volume by 0.6 Å³ and up to 3.8, with transition metals' the worst, and 18 bindings with a vacancy by 0.07 eV and up to 0.2, and all three heats at saturation were 0.3 to 0.7 eV too high; no compound was checked."}, "notes": ["One atom of Rh took the place of one of W or Si in a supercell of 48 atoms that repeats every 9.6 Å, and the atoms were relaxed in the fixed cell. Each of four unlike sites was calculated.", "No site between the atoms was calculated. Each relaxation kept its starting symmetry, so a lower form with less would have been missed. Zero-point motion and the entropy of vibrations are left out.", "An element's sites are numbered in the order in which the structure lists them.", "The values leave out spin–orbit coupling."], "structure": {"cell": {"a": 9.618, "c": 4.941}, "sites": [["W", "4b", 0, 0.5, 0.25], ["W", "16k", 0.0755, 0.2236, 0], ["Si", "4a", 0, 0, 0.25], ["Si", "8h", 0.1678, 0.6678, 0]], "relaxed_in": "r²SCAN", "starting_structure": "a calculated one from the Materials Project"}, "values": {"replaces": "W", "site": ["W", "16k", 0.0755, 0.2236, 0], "heat_of_solution_from_its_element_eV": -0.3, "chemical_potential_of_the_replaced_atom_for_that_heat_from_its_element_eV": 0.0, "heat_of_solution_at_saturation_eV": 0.92, "change_of_volume_Å3_per_solute_atom": -0.8}, "ground_state": {"method": "r²SCAN", "program": "dft", "energy_above_hull_meV_per_atom": 20, "magnetic_order": "none"}, "notes_on_the_results": {"notes": ["Its heat of solution on W2 is −0.30 eV, counted from fcc Rh (space group Fm-3m), so dissolving it gives off heat. That is for the growth of the host that favours the solute most, with a chemical potential, counted from the element at 0 K, of 0.00 eV for W, in equilibrium with solid W₃Si₄ from Alexandria. It would be −0.24 eV on Si1, −0.18 eV on Si2 and 0.02 eV on W1, in the growth that favours each. At saturation the heat on W2 is 0.92 eV, with chemical potentials, counted from the elements at 0 K, of −1.22 eV for Rh and 0.00 eV for W, in equilibrium with solid W₂Si from OQMD and solid RhSi from the Materials Project. That heat depends on how stable solid W₂Si really is, for which only a predicted structure was used. The higher that is, the less dissolves. The host lies 20 meV per atom above its competing phases, which set the chemical potentials. Its own atoms' are on average that much higher, and one element's may be several times that, which would shift the heats.", "Relaxing moves the nearest atoms: 6 Si by 0.03 Å inwards on average; 5 W by 0.02 Å outwards on average. By the cell's stress and the host's bulk modulus, each atom of Rh would shrink the crystal by 0.8 Å³, or 5% of a mean atom's volume. The Rh has next to no moment."]}, "run_times": {"this_property": ["Choice of a supercell: 3 s on 16 vCPUs (AMD EPYC).", "r²SCAN single point, 11 runs: from 26 s (48 atoms, 3×3×3 k-mesh, spin-polarised) to 2.2 min (48 atoms, 200 k-points) on 16 vCPUs (AMD EPYC), summing to 11 min.", "r²SCAN relaxation in a fixed cell, 8 runs (48 atoms, 3×3×3 k-mesh): from 20 s (4 steps) to 63 s (6 steps) on 16 vCPUs (AMD EPYC), summing to 4.2 min.", "Together these used 4.0 vCPU-hours.", "Its runs, timed or not, include those on the perfect crystal, but not any shared ones behind its elements' energies and its competing phases."]}}